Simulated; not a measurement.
{"formula": "Al2Sn(BO3)2F2", "space_group": "I4_1/amd", "property": "orbital make-up of the electronic states", "method": {"name": "r²SCAN, with Löwdin's projections of the states", "program": "our DFT code", "known_error": "In our tests on 61 crystals, our DFT code and VASP agreed within 0.05 eV on a centre and 1 point on a share nine times in ten, but another choice of orbitals often changes a share by 10 to 60% of itself, and typically moves a centre by 0.1 eV, or by 0.3 for an early metal's d and 0.7 for a metal's p."}, "notes": ["Our DFT code projects the states on free atoms' orbitals, made orthogonal by Löwdin's method, and our own script averages over energy, so counts and shares are approximate.", "A shell's centre is the mean energy of the middle 80% of its filled states, over all its element's atoms, and its marks are the means around their 10% and 90% points. Its count includes its share of the bonds, so a formally empty shell has one too.", "What a shell has below the lowest energy that is counted, as in the 2s bands of N, O and F, is left out, so its count can be short.", "Energies are from the valence-band top, and states are counted down to −12 eV, or −17 for Sn 5s. A shell may have gaps between its marks, so its centre is a mean and needn't be a level. Weight in a distant band can pull a mark far out, and the centre too.", "The shares of the highest filled and the lowest empty state are means over any states that are degenerate with them. Those within 0.3 eV can differ, since a flatter band nearby can outweigh that state.", "The rest of the states lies in shells that aren't named, such as most elements' outer s, or in no orbital, as between the atoms.", "These states are calculated without spin–orbit coupling, which would split Sn 5p.", "The remaining notes are on the crystal's structure and ground state.", "The gap in r²SCAN is typically 20 to 30% too narrow, by our tests."], "structure": {"origin_choice": 2, "cell": {"a": 11.868, "c": 10.301}, "sites": [["Al", "16f", 0.1229, 0, 0], ["Sn", "8e", 0, 0.25, 0.1565], ["B", "16h", 0, 0.0851, 0.7761], ["O", "16h", 0, 0.0138, 0.8801], ["O", "32i", 0.0957, 0.1276, 0.72], ["F", "16g", 0.2294, 0.4794, 0.875]], "relaxed_in": "r²SCAN", "starting_structure": "a measured one from the Crystallography Open Database"}, "values": {"filled_shells": {"Al 3p": {"electrons_per_atom": 0.6, "centre_eV": -5.59, "lower_mark_eV": -7.5, "upper_mark_eV": -2.5}, "Sn 5s": {"electrons_per_atom": 1.7, "centre_eV": -3.24, "lower_mark_eV": -6.9, "upper_mark_eV": -0.1}, "Sn 5p": {"electrons_per_atom": 1.1, "centre_eV": -1.96, "lower_mark_eV": -5.4, "upper_mark_eV": -0.1}, "B 2p": {"electrons_per_atom": 1.0, "centre_eV": -5.05, "lower_mark_eV": -7.2, "upper_mark_eV": -3.3}, "O 2p": {"electrons_per_atom": 5.0, "centre_eV": -3.7, "lower_mark_eV": -7.2, "upper_mark_eV": -1.4}, "F 2p": {"electrons_per_atom": 5.7, "centre_eV": -4.72, "lower_mark_eV": -6.8, "upper_mark_eV": -3.0}}, "shares_within_0.3_eV_of_the_valence_band_top_percent": {"Sn 5s": 41, "O 2p": 36, "Sn 5p": 18, "F 2p": 1, "Al 3p": 1, "the rest": 2}, "shares_within_0.3_eV_of_the_conduction_band_bottom_percent": {"Sn 5p": 70, "O 2p": 7, "Al 3p": 5, "B 2p": 2, "the rest": 16}, "shares_of_the_highest_filled_state_percent": {"Sn 5s": 39, "O 2p": 37, "Sn 5p": 19, "Al 3p": 2, "F 2p": 1, "the rest": 2}, "shares_of_the_lowest_empty_state_percent": {"Sn 5p": 72, "O 2p": 6, "Al 3p": 5, "B 2p": 2, "the rest": 16}}, "ground_state": {"method": "r²SCAN", "program": "our DFT code", "energy_above_hull_meV_per_atom": 0, "magnetic_order": "none"}, "run_times": {"this_property": ["Our DFT code, r²SCAN single point with density of states (52 atoms, 4×4×4 k-mesh, 7×7×7 k-mesh for the density of states): 66 s on 16 vCPUs (AMD EPYC)."]}}